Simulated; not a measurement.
{"formula": "Ba2Sn", "space_group": "Pnma", "property": "spin–orbit splittings at the band edges", "method": {"name": "r²SCAN with spin–orbit coupling", "program": "dft", "known_error": "In our tests on 11 semiconductors with no atom heavier than tellurium, r²SCAN's split-off energies were typically 5% under the measured ones (in Carrier and Wei, arXiv:cond-mat/0403409), while its gaps are usually too narrow, and its spin splittings have had only one test against measurement (Sakano et al., arXiv:1205.3005)."}, "notes": ["The bands, and so the gap, were made self-consistent with spin–orbit coupling, with no atom moved.", "The crystal has an inversion, which with time reversal keeps every level twofold, so no band's spins are split."], "caution": "The crystal's structure or ground state is in some doubt; see the notes after the results.", "structure": {"cell": {"a": 8.816, "b": 5.672, "c": 10.656}, "sites": [["Ba", "4c", 0.0202, 0.25, 0.178], ["Ba", "4c", 0.1533, 0.25, 0.5795], ["Sn", "4c", 0.2491, 0.25, 0.8975]], "relaxed_in": "r²SCAN", "starting_structure": "a calculated one from the Materials Project"}, "values": {"r²SCAN_gap_without_the_coupling_eV": 0.25, "r²SCAN_gap_with_the_coupling_eV": 0.25, "valence_top_at": "Γ", "conduction_bottom_at": "Γ", "valence_spin_splitting_meV": 0, "valence_spin_splitting_coefficient_α_eV_Å": 0, "conduction_spin_splitting_meV": 0, "conduction_spin_splitting_coefficient_α_eV_Å": 0}, "ground_state": {"method": "r²SCAN", "program": "dft", "energy_above_hull_meV_per_atom": 0, "magnetic_order": "none"}, "notes_on_the_results": {"notes": ["Without the coupling, neither edge is a threefold level that lies clear of the other bands, so no split-off energy is given.", "The remaining notes are on the crystal's structure and ground state.", "In r²SCAN, a gap as narrow as this crystal's is often half the real one, or less."]}, "run_times": {"this_property": ["r²SCAN+SOC single point with band energies (12 atoms, 45 k-points, with a search for the band edges over many further k-points): 26 s on 16 vCPUs (AMD EPYC)."]}}